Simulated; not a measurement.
{"formula": "La2In2Sn", "space_group": "Cmcm", "property": "electric field gradients and quadrupole couplings", "method": {"name": "r²SCAN", "program": "dft", "known_error": "In our tests on 74 crystals, none a known magnet or with a U, 83 quadrupole couplings lay typically 10% from the measured ones, but small ones can be far off, and in four salts with nearly degenerate d orbitals Fe's Mössbauer splittings were mostly 1.6 to 3 times too large."}, "notes": ["The gradients are for atoms at rest. Vzz is the tensor's principal value of largest size. A coupling is the size of eQVzz/h, for the isotope's tabulated quadrupole moment Q (Stone, IAEA, INDC(NDS)-0833, 2021). A site's number counts its element's sites in the structure's order.", "Spin–orbit coupling is left out, which can move the gradients at and beside In and Sn. In our tests it moved some heavy elements' by next to nothing, and Bi's in Bi₂Se₃ by over half.", "The gradients are those of the magnetic state, whose order, uneven filling of the orbitals or slight distortion can give a site a gradient or an asymmetry that the structure's symmetry forbids. Where it makes a site's atoms differ, the largest is given. An NQR line leaves out the hyperfine field of that order, which would split it."], "caution": "Some of these results are doubtful; see the notes after them.", "structure": {"cell": {"a": 4.507, "b": 28.83, "c": 4.763}, "sites": [["La", "4c", 0, 0.0737, 0.25], ["La", "4c", 0, 0.704, 0.25], ["In", "4c", 0, 0.3815, 0.25], ["In", "4c", 0, 0.4766, 0.25], ["Sn", "4c", 0, 0.8204, 0.25]], "relaxed_in": "r²SCAN", "starting_structure": "a guess, made by putting other elements into a structure that a learned potential had relaxed, and scaling its cell"}, "values": {"sites": {"La1": {"Vzz_1e21_V_per_m2": -3.47, "asymmetry": 0.38, "isotope": "139La", "quadrupole_coupling_size_MHz": 17.3, "highest_NQR_line_MHz": 3.65}, "La2": {"Vzz_1e21_V_per_m2": -2.03, "asymmetry": 0.45, "isotope": "139La", "quadrupole_coupling_size_MHz": 10.1, "highest_NQR_line_MHz": 2.12}, "In1": {"Vzz_1e21_V_per_m2": -7.41, "asymmetry": 0.87, "Vzz_axis": "along c", "isotope": "115In", "quadrupole_coupling_size_MHz": 138, "highest_NQR_line_MHz": 21.6}, "In2": {"Vzz_1e21_V_per_m2": 0.85, "asymmetry": 0.46, "Vzz_axis": "along b (towards a neighbouring In)", "isotope": "115In", "quadrupole_coupling_size_MHz": 15.8, "highest_NQR_line_MHz": 2.59}, "Sn": {"Vzz_1e21_V_per_m2": -10.2, "asymmetry": 0.13}}}, "ground_state": {"method": "r²SCAN", "program": "dft", "energy_above_hull_meV_per_atom": 26, "magnetic_order": "ferromagnetic", "kind_of_order_is_decided_in_this_method": false}, "notes_on_the_results": {"notes": ["By Löwdin's projections, In1's p orbital along the axis of Vzz holds 0.91 electrons, and the two across it 0.71 each on average; In2's p orbital along the axis of Vzz holds 0.74 electrons, and the two across it 0.80 each on average. These counts move charge from anions to cations, so they compare only between sites with like neighbours, and to about 0.03 electron. In our tests such counts followed large changes of a gradient, but not always those of about 10%.", "At La1, La2 and Sn, a coarser mesh of k-points may change the gradient by up to a quarter, or by 0.04 × 10²¹ V/m² where it is small.", "Where the asymmetry is near 1, Vzz's sign and axis say little.", "The remaining notes are on the crystal's structure and ground state.", "The magnetic order is undecided, since a rougher run with opposed spins, which are slight within the atomic spheres, ended near or below parallel spins and wasn't followed up. DFT often gives a metal weak moments that the real one lacks, so this one's may not be real."]}, "run_times": {"this_property": ["r²SCAN single point with electric field gradients, 2 runs (10 atoms, spin-polarised): 54 s (630 k-points) and 3.4 min (1,440 k-points) on 16 vCPUs (AMD EPYC).", "r²SCAN single point (10 atoms, 432 k-points, spin-polarised): 72 s on 16 vCPUs (AMD EPYC).", "Together these used 87 vCPU-minutes."]}}